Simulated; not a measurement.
{"formula": "Zr2InN", "space_group": "P6_3/mmc", "property": "dilute substitutional solute", "of": {"solute": "Ti"}, "method": {"name": "r²SCAN supercell, relaxed in a fixed cell and corrected for its strain", "program": "dft", "known_error": "In pure non-magnetic metals, plain r²SCAN missed 22 measured heats of solution by 0.13 eV on average and up to 0.5, 32 changes of volume by 0.6 Å³ and up to 3.8, with transition metals' the worst, and 18 bindings with a vacancy by 0.07 eV and up to 0.2, and all three heats at saturation were 0.3 to 0.7 eV too high; no compound was checked."}, "notes": ["One atom of Ti took the place of one of Zr or In or N in a supercell of 72 atoms that repeats every 9.9 Å, and the atoms were relaxed in the fixed cell. Each of three unlike sites was calculated."], "caution": "Some of these results are doubtful; see the notes after them.", "values": {"replaces": "Zr", "heat_of_solution_from_its_element_eV": -0.47, "chemical_potential_of_the_replaced_atom_for_that_heat_from_its_element_eV": -0.75, "heat_of_solution_at_saturation_eV": 0.25, "change_of_volume_Å3_per_solute_atom": -5.2}, "structure": {"cell": {"a": 3.29, "c": 14.915}, "sites": [["Zr", "4f", "1/3", "2/3", 0.5839], ["In", "2c", "1/3", "2/3", 0.25], ["N", "2a", 0, 0, 0]], "relaxed_in": "r²SCAN", "starting_structure": "a calculated one from the Materials Project"}, "ground_state": {"method": "r²SCAN", "program": "dft", "energy_above_hull_meV_per_atom": 0, "magnetic_order": "none"}, "notes_on_the_results": {"notes": ["Its heat of solution on Zr is −0.47 eV, counted from ω-Ti (space group P6/mmm, lower in r²SCAN than its usual form), so dissolving it gives off heat. That is for the growth of the host that favours the solute most, with a chemical potential, counted from the element at 0 K, of −0.75 eV for Zr, in equilibrium with solid InZr₄N₃ from OQMD and solid ZrIn₂ from the Materials Project. The heat would be 0.43 eV on In and 4.28 eV on N, in the growth that favours each. So those differences needn't be site preferences. The Ti prefers the site of Zr to that of In by 1.25 eV where the host is grown poorest in Zr, the site of Zr to that of In by 0.56 eV where it is poorest in In, and the site of Zr to that of In by 0.67 eV where it is poorest in N. At saturation the heat on Zr is 0.25 eV, with chemical potentials, counted from the elements at 0 K, of −0.40 eV for Ti and −0.43 eV for Zr, in equilibrium with solid Ti₂InN from the Materials Project. The higher the heat at saturation, the less dissolves.", "With the Ti on Zr, relaxing moves the nearest atoms: 3 N by 0.06 Å inwards. The Ti ends 0.12 Å off the site, and as nearest neighbours has 3 N at 2.15 Å. By the cell's stress and the host's bulk modulus, each atom of Ti would shrink the crystal by 5.2 Å³, or 30% of a mean atom's volume. The Ti has next to no moment.", "On In the Ti would change the volume by −0.5 Å³, has a moment of 1.24 μB, and has 6 Zr at 3.10 Å and 6 In at 3.20 Å. On N it would change the volume by +17.8 Å³, ends 1.40 Å off the site, has next to no moment, and has 3 Zr at 2.31 Å.", "No site between the atoms was calculated. Each cell was relaxed again after the Ti had been pushed 0.3 Å off its place, so that no symmetry could hold it. That lowered the cell's energy by 1.39 eV for the lone Ti on N, and the results above are for that form. A lower form may still have been missed. Zero-point motion and the entropy of vibrations are left out."]}, "run_times": {"this_property": ["Choice of a supercell: 2 s on 16 vCPUs (AMD EPYC).", "r²SCAN single point, 3 runs (8 atoms, 1,296 k-points): 12 to 18 s each on 4 vCPUs (AMD EPYC), summing to 43 s.", "r²SCAN single point, 8 runs (72 atoms): from 50 s (18 k-points, spin-polarised) to 4.4 min (144 k-points) on 16 vCPUs (AMD EPYC), summing to 19 min.", "r²SCAN relaxation in a fixed cell, 13 runs (72 atoms, 18 k-points): from 36 s (4 steps) to 14 min (spin-polarised, 18 steps) on 16 vCPUs (AMD EPYC), summing to 41 min.", "Together these used 16 vCPU-hours.", "Its runs, timed or not, include those on the perfect crystal, but not any shared ones behind its elements' energies and its competing phases."]}}